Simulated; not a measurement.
{"formula": "BaTiO3", "space_group": "C222_1", "property": "Pockels effect", "method": {"name": "r²SCAN perturbation theory for χ⁽²⁾, the Raman tensors, the Born charges and the vibrations at Γ, in a clamped cell at 0 K and at low optical frequency", "program": "The DFT code, with our own scripts for combining those by Veithen, Gonze and Ghosez's formula", "known_error": "In our tests of χ⁽²⁾, from which the electrons' part follows, on 17 crystals with gaps over 1.5 eV in r²SCAN, a main entry was typically 15% from the one measured with infrared light and at worst 3 times it, in NaNO₂, and small entries were far rougher."}, "notes": ["The electrons' response keeps r²SCAN's own gap, which is about 2.5 eV on its k-mesh, though a mesh can miss the band edges. The electrons' part of r doesn't rest on the vibrations, and is given for its own best directions.", "The remaining notes are on the crystal's structure and ground state.", "The crystal lies 6 meV per atom above another structure of this formula, a measured one (COD 9016624) in space group R3m.", "A real form can lie above another if it is made at high pressure or temperature. DFT can also misrank two forms, as r²SCAN puts rutile above anatase, and hcp Co above bcc.", "The gap in r²SCAN is typically 20 to 30% too narrow, by our tests."], "values": {"largest_r_pm_per_V": null, "largest_n3r_pm_per_V": null, "largest_n3r_over_the_permittivity_along_the_field_pm_per_V": null, "largest_electrons_part_pm_per_V": 0.21, "refractive_indices_for_light_polarised": {"along a": 2.215, "along b": 2.272, "along c": 2.334}}, "measured": ["Measured on BaTiO3 (P4mm): refractive index 2.42 (at 600 nm, in the basal plane).", "Measured on BaTiO3 (P4mm): refractive index 2.364 (single crystal, at 630 nm, along c, uniaxial polymorph).", "Measured on BaTiO3 (tetragonal (point group 4mm), P4mm): refractive index 2.437 (single crystal, in the basal plane).", "Measured on BaTiO3 (tetragonal, P4mm): refractive index 2.365 (along c, 303 K, typical value).", "Measured on BaTiO3 (P4mm): refractive index 2.44 (at 600 nm, in the basal plane, 298 K).", "Measured on BaTiO3 (tetragonal, P4mm): refractive index 2.365 (at 546 nm, along c, 298 K)."], "structure": {"cell": {"a": 5.764, "b": 9.914, "c": 13.987}, "sites": [["Ba", "4b", 0, 0.0009, 0.25], ["Ba", "8c", 0.0146, 0.3343, 0.0966], ["Ti", "4a", 0.0271, 0, 0], ["Ti", "8c", 0.0237, 0.3314, 0.8461], ["O", "4b", 0, 0.5208, 0.25], ["O", "8c", 0.0004, 0.1644, 0.9196], ["O", "8c", 0.2244, 0.2557, 0.7532], ["O", "8c", 0.2473, 0.0822, 0.0806], ["O", "8c", 0.2489, 0.0844, 0.4191]], "relaxed_in": "r²SCAN", "starting_structure": "a calculated one from the Materials Project"}, "ground_state": {"method": "r²SCAN", "program": "dft", "energy_above_hull_meV_per_atom": 6, "magnetic_order": "none"}, "notes_on_the_results": {"notes": ["No r is given. A polar vibration, at 16i cm⁻¹, is too near zero to tell whether the crystal would distort, since for such a vibration a real frequency under 25 cm⁻¹ can't be told from an imaginary one. That vibration's kinetic energy is 57% Ti and 34% Ba."]}, "run_times": {"this_property": ["r²SCAN DFPT Raman tensors and χ⁽²⁾ with their ground state (30 atoms, 32 k-points, further k-points of its own for the field's response): 4.0 min on 16 vCPUs (AMD EPYC).", "r²SCAN DFPT Γ-point phonons, permittivity and Born charges with their ground state (30 atoms, 48 k-points, further k-points of its own for the field's response): 2.5 min on 16 vCPUs (AMD EPYC).", "r²SCAN DFPT Γ-point phonons with their ground state (30 atoms, 192 k-points): 8.7 min on 16 vCPUs (AMD EPYC).", "Together these used 4.0 vCPU-hours."]}}